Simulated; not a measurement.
{"material": "amorphous P₀.₉Hf₀.₁O₂.₄₅ on GaN", "family": "amorphous insulators on GaN and silicon carbide", "design": {"channel": "GaN", "host": "P", "guest": "Hf", "share": 0.1, "nitrogen": 0}, "what": "one periodic stack of amorphous P₀.₉Hf₀.₁O₂.₄₅ and GaN(0001), with two interfaces", "formula": "Ga120Hf3H18N120O90P30", "method": "Quenched from the melt with the learned potential PET-MAD, and partly relaxed in r²SCAN with the channel's inner planes held. The barriers use this stack's line-up, HSE06 edges for the channel, and dielectric-dependent PBE0 edges for the vibrating glass. The channel is two mirrored halves, whose backs are capped with hydrogen and face each other across a gap.", "check_against_measurements": {"summary": "Barriers for holes were compared with 18 photoemission values from three groups, mostly of simple oxides on GaN. A change of insulator within one group's values was 0.63 eV off, against 1.03 eV for predicting no change, but among the metal oxides alone it was hardly better than predicting no change. Barriers for electrons failed the same check (1.6 eV off, no better than no change), and oxynitrides, the interface's own dipole and the other properties are unchecked.", "properties": {"barrier for holes": {"bar": "missed, with an error in a change of 0.63 eV, where 0.5 was allowed and predicting no change gives 1.03", "least_change_taken_as_resolved": "0.65 eV"}}, "failed": {"barrier for electrons": "an error in a change of 1.63 eV, against a bar of 0.50 and 1.60 for predicting no change"}}, "known_limit": "Against 12 measured cases on GaN and SiC, ten of this method's conduction edges were within about 0.8 eV, as often high as low. MgO's was about 3 eV too low, and that of an oxide of Al and Ti 1.5 eV too high. So a change in the barrier for electrons between insulators was no better than predicting none.", "caveats": ["By our own rule, a cell is partly crystallised if its cations' strongest Bragg peak is over half a perfect crystal's. Glassy ones have 0.15 to 0.4 of it, and some lie between.", "The hybrid's gaps of these glasses can miss those of real films by about 2 eV either way. Silica's is 9.9 eV against a measured 8.9 (Afanas'ev and Stesmans, 2000), and MgO's barriers on GaN are 2.3 eV for holes and 0.1 for electrons, against a measured 1.2 and 2.8 (Supardan and colleagues, 2019)."], "quench_ps": 13.8, "partly_crystallised": false, "strongest_bragg_peak_of_the_cations": 0.219, "barriers_ev": {"electrons": 5.244, "holes": 0.757}, "r2scan_gap_at_one_k_point_ev": 0.349, "largest_force_left_ev_angstrom": 0.137, "structure_from_learned_potential": {"lattice_angstrom": [[9.567, 5.524, 0.0], [-9.567, 5.524, 0.0], [0.0, 0.0, 50.702]], "sites_fractional": [["Ga", 0.003, 0.5039, 0.5521], ["Ga", 0.1653, 0.8336, 0.5516], ["Ga", 0.9958, 0.0044, 0.5544], ["Ga", 0.1696, 0.3368, 0.5513], ["Ga", 0.3331, 0.6627, 0.553], ["Ga", 0.3273, 0.1625, 0.5512], ["Ga", 0.4977, 0.4986, 0.5514], ["Ga", 0.6696, 0.8378, 0.553], ["Ga", 0.4958, 0.0017, 0.5528], ["Ga", 0.6605, 0.3367, 0.5536], ["Ga", 0.8368, 0.6679, 0.5544], ["Ga", 0.835, 0.1818, 0.5548], ["N", 0.1692, 0.6686, 0.5404], ["N", 0.3319, 0.999, 0.5387], ["N", 0.1618, 0.1655, 0.5406], ["N", 0.3354, 0.5011, 0.5385], ["N", 0.4999, 0.8351, 0.5421], ["N", 0.4934, 0.3305, 0.5397], ["N", 0.668, 0.6675, 0.5417], ["N", 0.8323, 0.0108, 0.5413], ["N", 0.6642, 0.1699, 0.5421], ["N", 0.8323, 0.4989, 0.541], ["N", 0.9995, 0.839, 0.5411], ["N", 0.0017, 0.3361, 0.5403], ["Ga", 0.1673, 0.6668, 0.5019], ["Ga", 0.3333, 0.9998, 0.5012], ["Ga", 0.1656, 0.1659, 0.502], ["Ga", 0.3337, 0.5001, 0.501], ["Ga", 0.4999, 0.8335, 0.5026], ["Ga", 0.4992, 0.3327, 0.5016], ["Ga", 0.6673, 0.6668, 0.5024], ["Ga", 0.8338, 0.0023, 0.5026], ["Ga", 0.6667, 0.1672, 0.5027], ["Ga", 0.8331, 0.4999, 0.5024], ["Ga", 0.9998, 0.8345, 0.5024], ["Ga", 0.9998, 0.3331, 0.5019], ["N", 0.0, 0.5, 0.4895], ["N", 0.1667, 0.8333, 0.4895], ["N", 0.0, 0.0, 0.4895], ["N", 0.1667, 0.3333, 0.4895], ["N", 0.3333, 0.6667, 0.4895], ["N", 0.3333, 0.1667, 0.4895], ["N", 0.5, 0.5, 0.4895], ["N", 0.6667, 0.8333, 0.4895], ["N", 0.5, 0.0, 0.4895], ["N", 0.6667, 0.3333, 0.4895], ["N", 0.8333, 0.6667, 0.4895], ["N", 0.8333, 0.1667, 0.4895], ["Ga", 0.0, 0.5, 0.4509], ["Ga", 0.1667, 0.8333, 0.4509], ["Ga", 0.0, 0.0, 0.4509], ["Ga", 0.1667, 0.3333, 0.4509], ["Ga", 0.3333, 0.6667, 0.4509], ["Ga", 0.3333, 0.1667, 0.4509], ["Ga", 0.5, 0.5, 0.4509], ["Ga", 0.6667, 0.8333, 0.4509], ["Ga", 0.5, 0.0, 0.4509], ["Ga", 0.6667, 0.3333, 0.4509], ["Ga", 0.8333, 0.6667, 0.4509], ["Ga", 0.8333, 0.1667, 0.4509], ["N", 0.1667, 0.6667, 0.4383], ["N", 0.3333, 1.0, 0.4383], ["N", 0.1667, 0.1667, 0.4383], ["N", 0.3333, 0.5, 0.4383], ["N", 0.5, 0.8333, 0.4383], ["N", 0.5, 0.3333, 0.4383], ["N", 0.6667, 0.6667, 0.4383], ["N", 0.8333, 1.0, 0.4383], ["N", 0.6667, 0.1667, 0.4383], ["N", 0.8333, 0.5, 0.4383], ["N", 0.0, 0.8333, 0.4383], ["N", 1.0, 0.3333, 0.4383], ["Ga", 0.1667, 0.6667, 0.3997], ["Ga", 0.3333, 1.0, 0.3997], ["Ga", 0.1667, 0.1667, 0.3997], ["Ga", 0.3333, 0.5, 0.3997], ["Ga", 0.5, 0.8333, 0.3997], ["Ga", 0.5, 0.3333, 0.3997], ["Ga", 0.6667, 0.6667, 0.3997], ["Ga", 0.8333, 1.0, 0.3997], ["Ga", 0.6667, 0.1667, 0.3997], ["Ga", 0.8333, 0.5, 0.3997], ["Ga", 0.0, 0.8333, 0.3997], ["Ga", 1.0, 0.3333, 0.3997], ["N", 0.0, 0.5, 0.3871], ["N", 0.1667, 0.8333, 0.3871], ["N", 0.0, 0.0, 0.3871], ["N", 0.1667, 0.3333, 0.3871], ["N", 0.3333, 0.6667, 0.3871], ["N", 0.3333, 0.1667, 0.3871], ["N", 0.5, 0.5, 0.3871], ["N", 0.6667, 0.8333, 0.3871], ["N", 0.5, 0.0, 0.3871], ["N", 0.6667, 0.3333, 0.3871], ["N", 0.8333, 0.6667, 0.3871], ["N", 0.8333, 0.1667, 0.3871], ["Ga", 0.0, 0.5, 0.3485], ["Ga", 0.1667, 0.8333, 0.3485], ["Ga", 0.0, 0.0, 0.3485], ["Ga", 0.1667, 0.3333, 0.3485], ["Ga", 0.3333, 0.6667, 0.3485], ["Ga", 0.3333, 0.1667, 0.3485], ["Ga", 0.5, 0.5, 0.3485], ["Ga", 0.6667, 0.8333, 0.3485], ["Ga", 0.5, 0.0, 0.3485], ["Ga", 0.6667, 0.3333, 0.3485], ["Ga", 0.8333, 0.6667, 0.3485], ["Ga", 0.8333, 0.1667, 0.3485], ["N", 0.1667, 0.6667, 0.3359], ["N", 0.3333, 1.0, 0.3359], ["N", 0.1667, 0.1667, 0.3359], ["N", 0.3333, 0.5, 0.3359], ["N", 0.5, 0.8333, 0.3359], ["N", 0.5, 0.3333, 0.3359], ["N", 0.6667, 0.6667, 0.3359], ["N", 0.8333, 1.0, 0.3359], ["N", 0.6667, 0.1667, 0.3359], ["N", 0.8333, 0.5, 0.3359], ["N", 0.0, 0.8333, 0.3359], ["N", 1.0, 0.3333, 0.3359], ["H", 0.3333, 1.0, 0.3157], ["H", 0.1667, 0.1667, 0.3157], ["H", 0.3333, 0.5, 0.3157], ["H", 0.5, 0.8333, 0.3157], ["H", 0.6667, 0.6667, 0.3157], ["H", 0.6667, 0.1667, 0.3157], ["H", 0.8333, 0.5, 0.3157], ["H", 0.0, 0.8333, 0.3157], ["H", 1.0, 0.3333, 0.3157], ["Ga", 0.9982, 0.5007, 0.0018], ["Ga", 0.1657, 0.8282, 0.9999], ["Ga", 0.9981, 0.9974, 0.0015], ["Ga", 0.1639, 0.3282, 0.9984], ["Ga", 0.3204, 0.6577, 0.0002], ["Ga", 0.3288, 0.1648, 0.9987], ["Ga", 0.5015, 0.5081, 0.9995], ["Ga", 0.6643, 0.8319, 0.0019], ["Ga", 0.5011, 0.9983, 0.9995], ["Ga", 0.6708, 0.3359, 0.0001], ["Ga", 0.8328, 0.6626, 0.0013], ["Ga", 0.829, 0.1629, 0.0004], ["N", 0.162, 0.665, 0.015], ["N", 0.3338, 0.0001, 0.0109], ["N", 0.1655, 0.1652, 0.0134], ["N", 0.3286, 0.4942, 0.012], ["N", 0.4921, 0.8261, 0.0121], ["N", 0.4987, 0.3351, 0.0099], ["N", 0.6687, 0.6682, 0.0134], ["N", 0.8316, 0.9974, 0.0134], ["N", 0.6642, 0.1663, 0.0129], ["N", 0.8325, 0.4983, 0.0147], ["N", 0.0001, 0.8314, 0.0123], ["N", 0.9983, 0.3308, 0.0111], ["Ga", 0.1662, 0.6667, 0.0522], ["Ga", 0.3335, 0.0001, 0.0504], ["Ga", 0.1671, 0.1671, 0.0513], ["Ga", 0.3323, 0.4989, 0.0508], ["Ga", 0.4982, 0.8321, 0.051], ["Ga", 0.4998, 0.3337, 0.0502], ["Ga", 0.6671, 0.6667, 0.0516], ["Ga", 0.8334, 0.9998, 0.0517], ["Ga", 0.6664, 0.1669, 0.0512], ["Ga", 0.8334, 0.4998, 0.0521], ["Ga", 0.0004, 0.8328, 0.0511], ["Ga", 0.0004, 0.3331, 0.0507], ["N", 0.0, 0.5, 0.0638], ["N", 0.1667, 0.8333, 0.0638], ["N", 0.0, 0.0, 0.0638], ["N", 0.1667, 0.3333, 0.0638], ["N", 0.3333, 0.6667, 0.0638], ["N", 0.3333, 0.1667, 0.0638], ["N", 0.5, 0.5, 0.0638], ["N", 0.6667, 0.8333, 0.0638], ["N", 0.5, 0.0, 0.0638], ["N", 0.6667, 0.3333, 0.0638], ["N", 0.8333, 0.6667, 0.0638], ["N", 0.8333, 0.1667, 0.0638], ["Ga", 0.0, 0.5, 0.1024], ["Ga", 0.1667, 0.8333, 0.1024], ["Ga", 0.0, 0.0, 0.1024], ["Ga", 0.1667, 0.3333, 0.1024], ["Ga", 0.3333, 0.6667, 0.1024], ["Ga", 0.3333, 0.1667, 0.1024], ["Ga", 0.5, 0.5, 0.1024], ["Ga", 0.6667, 0.8333, 0.1024], ["Ga", 0.5, 0.0, 0.1024], ["Ga", 0.6667, 0.3333, 0.1024], ["Ga", 0.8333, 0.6667, 0.1024], ["Ga", 0.8333, 0.1667, 0.1024], ["N", 0.1667, 0.6667, 0.1151], ["N", 0.3333, 1.0, 0.1151], ["N", 0.1667, 0.1667, 0.1151], ["N", 0.3333, 0.5, 0.1151], ["N", 0.5, 0.8333, 0.1151], ["N", 0.5, 0.3333, 0.1151], ["N", 0.6667, 0.6667, 0.1151], ["N", 0.8333, 1.0, 0.1151], ["N", 0.6667, 0.1667, 0.1151], ["N", 0.8333, 0.5, 0.1151], ["N", 0.0, 0.8333, 0.1151], ["N", 1.0, 0.3333, 0.1151], ["Ga", 0.1667, 0.6667, 0.1537], ["Ga", 0.3333, 1.0, 0.1537], ["Ga", 0.1667, 0.1667, 0.1537], ["Ga", 0.3333, 0.5, 0.1537], ["Ga", 0.5, 0.8333, 0.1537], ["Ga", 0.5, 0.3333, 0.1537], ["Ga", 0.6667, 0.6667, 0.1537], ["Ga", 0.8333, 1.0, 0.1537], ["Ga", 0.6667, 0.1667, 0.1537], ["Ga", 0.8333, 0.5, 0.1537], ["Ga", 0.0, 0.8333, 0.1537], ["Ga", 1.0, 0.3333, 0.1537], ["N", 0.0, 0.5, 0.1663], ["N", 0.1667, 0.8333, 0.1663], ["N", 0.0, 0.0, 0.1663], ["N", 0.1667, 0.3333, 0.1663], ["N", 0.3333, 0.6667, 0.1663], ["N", 0.3333, 0.1667, 0.1663], ["N", 0.5, 0.5, 0.1663], ["N", 0.6667, 0.8333, 0.1663], ["N", 0.5, 0.0, 0.1663], ["N", 0.6667, 0.3333, 0.1663], ["N", 0.8333, 0.6667, 0.1663], ["N", 0.8333, 0.1667, 0.1663], ["Ga", 0.0, 0.5, 0.2049], ["Ga", 0.1667, 0.8333, 0.2049], ["Ga", 0.0, 0.0, 0.2049], ["Ga", 0.1667, 0.3333, 0.2049], ["Ga", 0.3333, 0.6667, 0.2049], ["Ga", 0.3333, 0.1667, 0.2049], ["Ga", 0.5, 0.5, 0.2049], ["Ga", 0.6667, 0.8333, 0.2049], ["Ga", 0.5, 0.0, 0.2049], ["Ga", 0.6667, 0.3333, 0.2049], ["Ga", 0.8333, 0.6667, 0.2049], ["Ga", 0.8333, 0.1667, 0.2049], ["N", 0.1667, 0.6667, 0.2175], ["N", 0.3333, 1.0, 0.2175], ["N", 0.1667, 0.1667, 0.2175], ["N", 0.3333, 0.5, 0.2175], ["N", 0.5, 0.8333, 0.2175], ["N", 0.5, 0.3333, 0.2175], ["N", 0.6667, 0.6667, 0.2175], ["N", 0.8333, 1.0, 0.2175], ["N", 0.6667, 0.1667, 0.2175], ["N", 0.8333, 0.5, 0.2175], ["N", 0.0, 0.8333, 0.2175], ["N", 1.0, 0.3333, 0.2175], ["H", 0.3333, 1.0, 0.2376], ["H", 0.1667, 0.1667, 0.2376], ["H", 0.3333, 0.5, 0.2376], ["H", 0.5, 0.8333, 0.2376], ["H", 0.6667, 0.6667, 0.2376], ["H", 0.6667, 0.1667, 0.2376], ["H", 0.8333, 0.5, 0.2376], ["H", 0.0, 0.8333, 0.2376], ["H", 1.0, 0.3333, 0.2376], ["O", 0.8483, 0.8332, 0.6262], ["O", 0.7454, 0.8887, 0.7938], ["O", 0.5435, 0.7191, 0.6268], ["P", 0.3232, 0.4825, 0.6007], ["O", 0.983, 0.5318, 0.9646], ["O", 0.0347, 0.1205, 0.7452], ["O", 0.5766, 0.0176, 0.6402], ["P", 0.6702, 0.0107, 0.9507], ["O", 0.753, 0.8682, 0.7455], ["P", 0.8316, 0.9273, 0.607], ["O", 0.6248, 0.4548, 0.6967], ["O", 0.1249, 0.1224, 0.9229], ["P", 0.4843, 0.6439, 0.8556], ["P", 0.1242, 0.0875, 0.8926], ["O", 0.7233, 0.5796, 0.7904], ["O", 0.5714, 0.8188, 0.7096], ["O", 0.7364, 0.0782, 0.7643], ["P", 0.8274, 0.5082, 0.9517], ["O", 0.7292, 0.7066, 0.71], ["P", 0.3677, 0.0169, 0.7375], ["O", 0.3074, 0.9905, 0.628], ["O", 0.8974, 0.6364, 0.7519], ["O", 0.3831, 0.21, 0.6941], ["Hf", 0.6669, 0.7102, 0.8158], ["O", 0.8452, 0.8188, 0.8453], ["P", 0.6397, 0.7627, 0.7259], ["O", 0.5162, 0.5858, 0.9662], ["O", 0.5757, 0.7068, 0.8834], ["O", 0.2049, 0.8463, 0.5878], ["O", 0.6683, 0.709, 0.9275], ["O", 0.0688, 0.7831, 0.6398], ["P", 0.6989, 0.9344, 0.7691], ["O", 0.4575, 0.114, 0.8639], ["P", 0.3138, 0.0098, 0.8679], ["O", 0.7996, 0.1281, 0.668], ["O", 0.6781, 0.0027, 0.9223], ["O", 0.8124, 0.6456, 0.6684], ["O", 0.7425, 0.2616, 0.7032], ["O", 0.65, 0.5299, 0.6241], ["O", 0.16, 0.5669, 0.6542], ["O", 0.8372, 0.2627, 0.59], ["O", 0.1474, 0.275, 0.9623], ["O", 0.2295, 0.9819, 0.7175], ["O", 0.2258, 0.5912, 0.9683], ["O", 0.9342, 0.1971, 0.7086], ["O", 0.6694, 0.8745, 0.6639], ["P", 0.6989, 0.0114, 0.6483], ["P", 0.9012, 0.8052, 0.8711], ["O", 0.4634, 0.4688, 0.5895], ["O", 0.2878, 0.8257, 0.6623], ["O", 0.7933, 0.6945, 0.8899], ["P", 0.0857, 0.2126, 0.7225], ["O", 0.2881, 0.1035, 0.5865], ["Hf", 0.8582, 0.6495, 0.6261], ["O", 0.7224, 0.3675, 0.9651], ["O", 0.0192, 0.01, 0.965], ["O", 0.4873, 0.0574, 0.7168], ["O", 0.1965, 0.9944, 0.6692], ["O", 0.0078, 0.752, 0.8679], ["O", 0.5708, 0.616, 0.6711], ["O", 0.8033, 0.1182, 0.9652], ["P", 0.8531, 0.2407, 0.6909], ["P", 0.4481, 0.6616, 0.7671], ["O", 0.3182, 0.4746, 0.6293], ["O", 0.5563, 0.7762, 0.8378], ["P", 0.1432, 0.7956, 0.8499], ["O", 0.5325, 0.8301, 0.7667], ["O", 0.3218, 0.9021, 0.7558], ["O", 0.8066, 0.0318, 0.6253], ["O", 0.706, 0.8558, 0.5886], ["P", 0.6327, 0.6278, 0.8999], ["O", 0.2837, 0.1486, 0.9622], ["O", 0.4151, 0.1701, 0.7466], ["O", 0.2665, 0.8462, 0.8716], ["O", 0.2009, 0.3552, 0.5869], ["O", 0.6259, 0.3713, 0.5875], ["O", 0.1373, 0.318, 0.6652], ["O", 0.011, 0.3545, 0.6273], ["O", 0.1166, 0.1143, 0.6985], ["O", 0.6574, 0.8503, 0.9639], ["O", 0.3013, 0.5984, 0.761], ["P", 0.2065, 0.8924, 0.6498], ["O", 0.199, 0.9614, 0.8441], ["O", 0.1424, 0.1963, 0.8746], ["O", 0.0382, 0.5077, 0.588], ["O", 0.9493, 0.3789, 0.6745], ["O", 0.1963, 0.3567, 0.7191], ["P", 0.2624, 0.6809, 0.6753], ["O", 0.4423, 0.2832, 0.6246], ["P", 0.6893, 0.6003, 0.6862], ["P", 0.0771, 0.3994, 0.6558], ["O", 0.8189, 0.6294, 0.9657], ["O", 0.5401, 0.002, 0.9639], ["O", 0.6593, 0.4106, 0.7511], ["O", 0.464, 0.0192, 0.5891], ["O", 0.1448, 0.6442, 0.9234], ["O", 0.1746, 0.7905, 0.9647], ["O", 0.3501, 0.62, 0.5875], ["P", 0.1459, 0.1408, 0.9537], ["O", 0.9651, 0.0187, 0.591], ["O", 0.5569, 0.4774, 0.9017], ["O", 0.8348, 0.5127, 0.9233], ["O", 0.5022, 0.621, 0.7912], ["O", 0.4078, 0.6977, 0.6693], ["O", 0.5567, 0.5639, 0.8439], ["P", 0.545, 0.4, 0.609], ["O", 0.8791, 0.6756, 0.5886], ["O", 0.3355, 0.5735, 0.8611], ["O", 0.978, 0.9422, 0.8887], ["O", 0.1222, 0.6997, 0.829], ["O", 0.2131, 0.6596, 0.7021], ["O", 0.8594, 0.4573, 0.6227], ["Hf", 0.5629, 0.2689, 0.7187], ["P", 0.7636, 0.5455, 0.7644], ["P", 0.3188, 0.9918, 0.5968], ["O", 0.2369, 0.038, 0.8922], ["P", 0.1486, 0.6514, 0.9518], ["O", 0.5385, 0.6328, 0.7433], ["P", 0.2378, 0.0863, 0.6964], ["P", 0.5531, 0.7048, 0.9466], ["O", 0.4415, 0.7172, 0.9344], ["P", 0.5451, 0.723, 0.6552], ["P", 0.9296, 0.3956, 0.6063]]}, "structure_after_r2scan": {"lattice_angstrom": [[9.567, 5.524, 0.0], [-9.567, 5.524, 0.0], [0.0, 0.0, 50.702]], "sites_fractional": [["Ga", 0.0043, 0.5043, 0.5521], ["Ga", 0.1668, 0.8344, 0.5525], ["Ga", 0.9963, 0.0043, 0.5548], ["Ga", 0.1709, 0.3367, 0.5513], ["Ga", 0.3345, 0.662, 0.5537], ["Ga", 0.3288, 0.1627, 0.5517], ["Ga", 0.5, 0.4986, 0.5515], ["Ga", 0.6711, 0.8378, 0.554], ["Ga", 0.4978, 0.0023, 0.5534], ["Ga", 0.6633, 0.3374, 0.5533], ["Ga", 0.8397, 0.6683, 0.5549], ["Ga", 0.837, 0.1826, 0.5552], ["N", 0.1715, 0.67, 0.5408], ["N", 0.3335, 0.9993, 0.539], ["N", 0.163, 0.165, 0.5407], ["N", 0.3373, 0.5016, 0.5385], ["N", 0.5012, 0.8348, 0.5425], ["N", 0.4948, 0.3303, 0.5397], ["N", 0.6702, 0.6684, 0.542], ["N", 0.8328, 0.0105, 0.5416], ["N", 0.6658, 0.17, 0.542], ["N", 0.8345, 0.4998, 0.5407], ["N", 0.0019, 0.8403, 0.5412], ["N", 0.0035, 0.3366, 0.5402], ["Ga", 0.1678, 0.6673, 0.5022], ["Ga", 0.3334, 0.9997, 0.5015], ["Ga", 0.1657, 0.1657, 0.5022], ["Ga", 0.3339, 0.5003, 0.5012], ["Ga", 0.5001, 0.8335, 0.503], ["Ga", 0.4991, 0.3326, 0.5017], ["Ga", 0.6678, 0.6671, 0.5028], ["Ga", 0.8338, 0.0023, 0.5029], ["Ga", 0.6668, 0.1671, 0.5028], ["Ga", 0.8334, 0.5002, 0.5024], ["Ga", 0.0003, 0.8347, 0.5027], ["Ga", 0.9999, 0.3331, 0.502], ["N", 0.0, 0.5, 0.4895], ["N", 0.1667, 0.8333, 0.4895], ["N", 0.0, 0.0, 0.4895], ["N", 0.1667, 0.3333, 0.4895], ["N", 0.3333, 0.6667, 0.4895], ["N", 0.3333, 0.1667, 0.4895], ["N", 0.5, 0.5, 0.4895], ["N", 0.6667, 0.8333, 0.4895], ["N", 0.5, 0.0, 0.4895], ["N", 0.6667, 0.3333, 0.4895], ["N", 0.8333, 0.6667, 0.4895], ["N", 0.8333, 0.1667, 0.4895], ["Ga", 0.0, 0.5, 0.4509], ["Ga", 0.1667, 0.8333, 0.4509], ["Ga", 0.0, 0.0, 0.4509], ["Ga", 0.1667, 0.3333, 0.4509], ["Ga", 0.3333, 0.6667, 0.4509], ["Ga", 0.3333, 0.1667, 0.4509], ["Ga", 0.5, 0.5, 0.4509], ["Ga", 0.6667, 0.8333, 0.4509], ["Ga", 0.5, 0.0, 0.4509], ["Ga", 0.6667, 0.3333, 0.4509], ["Ga", 0.8333, 0.6667, 0.4509], ["Ga", 0.8333, 0.1667, 0.4509], ["N", 0.1667, 0.6667, 0.4383], ["N", 0.3333, 1.0, 0.4383], ["N", 0.1667, 0.1667, 0.4383], ["N", 0.3333, 0.5, 0.4383], ["N", 0.5, 0.8333, 0.4383], ["N", 0.5, 0.3333, 0.4383], ["N", 0.6667, 0.6667, 0.4383], ["N", 0.8333, 1.0, 0.4383], ["N", 0.6667, 0.1667, 0.4383], ["N", 0.8333, 0.5, 0.4383], ["N", 0.0, 0.8333, 0.4383], ["N", 1.0, 0.3333, 0.4383], ["Ga", 0.1667, 0.6667, 0.3997], ["Ga", 0.3333, 1.0, 0.3997], ["Ga", 0.1667, 0.1667, 0.3997], ["Ga", 0.3333, 0.5, 0.3997], ["Ga", 0.5, 0.8333, 0.3997], ["Ga", 0.5, 0.3333, 0.3997], ["Ga", 0.6667, 0.6667, 0.3997], ["Ga", 0.8333, 1.0, 0.3997], ["Ga", 0.6667, 0.1667, 0.3997], ["Ga", 0.8333, 0.5, 0.3997], ["Ga", 0.0, 0.8333, 0.3997], ["Ga", 1.0, 0.3333, 0.3997], ["N", 0.0, 0.5, 0.3871], ["N", 0.1667, 0.8333, 0.3871], ["N", 0.0, 0.0, 0.3871], ["N", 0.1667, 0.3333, 0.3871], ["N", 0.3333, 0.6667, 0.3871], ["N", 0.3333, 0.1667, 0.3871], ["N", 0.5, 0.5, 0.3871], ["N", 0.6667, 0.8333, 0.3871], ["N", 0.5, 0.0, 0.3871], ["N", 0.6667, 0.3333, 0.3871], ["N", 0.8333, 0.6667, 0.3871], ["N", 0.8333, 0.1667, 0.3871], ["Ga", 0.0, 0.5, 0.3485], ["Ga", 0.1667, 0.8333, 0.3485], ["Ga", 0.0, 0.0, 0.3485], ["Ga", 0.1667, 0.3333, 0.3485], ["Ga", 0.3333, 0.6667, 0.3485], ["Ga", 0.3333, 0.1667, 0.3485], ["Ga", 0.5, 0.5, 0.3485], ["Ga", 0.6667, 0.8333, 0.3485], ["Ga", 0.5, 0.0, 0.3485], ["Ga", 0.6667, 0.3333, 0.3485], ["Ga", 0.8333, 0.6667, 0.3485], ["Ga", 0.8333, 0.1667, 0.3485], ["N", 0.1667, 0.6667, 0.3359], ["N", 0.3333, 1.0, 0.3359], ["N", 0.1667, 0.1667, 0.3359], ["N", 0.3333, 0.5, 0.3359], ["N", 0.5, 0.8333, 0.3359], ["N", 0.5, 0.3333, 0.3359], ["N", 0.6667, 0.6667, 0.3359], ["N", 0.8333, 1.0, 0.3359], ["N", 0.6667, 0.1667, 0.3359], ["N", 0.8333, 0.5, 0.3359], ["N", 0.0, 0.8333, 0.3359], ["N", 1.0, 0.3333, 0.3359], ["H", 0.3333, 1.0, 0.3157], ["H", 0.1667, 0.1667, 0.3157], ["H", 0.3333, 0.5, 0.3157], ["H", 0.5, 0.8333, 0.3157], ["H", 0.6667, 0.6667, 0.3157], ["H", 0.6667, 0.1667, 0.3157], ["H", 0.8333, 0.5, 0.3157], ["H", 0.0, 0.8333, 0.3157], ["H", 1.0, 0.3333, 0.3157], ["Ga", 0.9998, 0.5007, 0.0022], ["Ga", 0.1671, 0.8286, 1.0], ["Ga", 0.9998, 0.998, 0.0012], ["Ga", 0.1656, 0.3281, 0.9986], ["Ga", 0.3238, 0.6595, 0.0005], ["Ga", 0.3304, 0.1651, 0.999], ["Ga", 0.5033, 0.5089, 0.9988], ["Ga", 0.6654, 0.832, 0.0012], ["Ga", 0.5018, 0.9985, 0.9996], ["Ga", 0.6724, 0.3353, 0.0003], ["Ga", 0.8339, 0.6616, 0.0004], ["Ga", 0.8292, 0.1625, 0.9999], ["N", 0.164, 0.6651, 0.015], ["N", 0.3348, 0.0001, 0.0112], ["N", 0.1668, 0.1652, 0.0137], ["N", 0.331, 0.495, 0.0119], ["N", 0.4948, 0.8273, 0.0123], ["N", 0.5008, 0.3362, 0.0098], ["N", 0.6708, 0.6688, 0.0129], ["N", 0.8327, 0.9974, 0.0131], ["N", 0.6653, 0.1659, 0.0131], ["N", 0.8342, 0.4989, 0.0148], ["N", 0.0007, 0.8309, 0.0121], ["N", 0.9992, 0.3302, 0.0111], ["Ga", 0.1664, 0.6668, 0.0522], ["Ga", 0.3337, 0.0001, 0.0505], ["Ga", 0.167, 0.167, 0.0514], ["Ga", 0.3327, 0.4989, 0.0506], ["Ga", 0.4987, 0.8324, 0.051], ["Ga", 0.5001, 0.334, 0.0501], ["Ga", 0.6675, 0.667, 0.0513], ["Ga", 0.8335, 0.9997, 0.0514], ["Ga", 0.6665, 0.1668, 0.0512], ["Ga", 0.8335, 0.5001, 0.0521], ["Ga", 0.0001, 0.8326, 0.0509], ["Ga", 0.0003, 0.3327, 0.0506], ["N", 0.0, 0.5, 0.0638], ["N", 0.1667, 0.8333, 0.0638], ["N", 0.0, 0.0, 0.0638], ["N", 0.1667, 0.3333, 0.0638], ["N", 0.3333, 0.6667, 0.0638], ["N", 0.3333, 0.1667, 0.0638], ["N", 0.5, 0.5, 0.0638], ["N", 0.6667, 0.8333, 0.0638], ["N", 0.5, 0.0, 0.0638], ["N", 0.6667, 0.3333, 0.0638], ["N", 0.8333, 0.6667, 0.0638], ["N", 0.8333, 0.1667, 0.0638], ["Ga", 0.0, 0.5, 0.1024], ["Ga", 0.1667, 0.8333, 0.1024], ["Ga", 0.0, 0.0, 0.1024], ["Ga", 0.1667, 0.3333, 0.1024], ["Ga", 0.3333, 0.6667, 0.1024], ["Ga", 0.3333, 0.1667, 0.1024], ["Ga", 0.5, 0.5, 0.1024], ["Ga", 0.6667, 0.8333, 0.1024], ["Ga", 0.5, 0.0, 0.1024], ["Ga", 0.6667, 0.3333, 0.1024], ["Ga", 0.8333, 0.6667, 0.1024], ["Ga", 0.8333, 0.1667, 0.1024], ["N", 0.1667, 0.6667, 0.1151], ["N", 0.3333, 1.0, 0.1151], ["N", 0.1667, 0.1667, 0.1151], ["N", 0.3333, 0.5, 0.1151], ["N", 0.5, 0.8333, 0.1151], ["N", 0.5, 0.3333, 0.1151], ["N", 0.6667, 0.6667, 0.1151], ["N", 0.8333, 1.0, 0.1151], ["N", 0.6667, 0.1667, 0.1151], ["N", 0.8333, 0.5, 0.1151], ["N", 0.0, 0.8333, 0.1151], ["N", 1.0, 0.3333, 0.1151], ["Ga", 0.1667, 0.6667, 0.1537], ["Ga", 0.3333, 1.0, 0.1537], ["Ga", 0.1667, 0.1667, 0.1537], ["Ga", 0.3333, 0.5, 0.1537], ["Ga", 0.5, 0.8333, 0.1537], ["Ga", 0.5, 0.3333, 0.1537], ["Ga", 0.6667, 0.6667, 0.1537], ["Ga", 0.8333, 1.0, 0.1537], ["Ga", 0.6667, 0.1667, 0.1537], ["Ga", 0.8333, 0.5, 0.1537], ["Ga", 0.0, 0.8333, 0.1537], ["Ga", 1.0, 0.3333, 0.1537], ["N", 0.0, 0.5, 0.1663], ["N", 0.1667, 0.8333, 0.1663], ["N", 0.0, 0.0, 0.1663], ["N", 0.1667, 0.3333, 0.1663], ["N", 0.3333, 0.6667, 0.1663], ["N", 0.3333, 0.1667, 0.1663], ["N", 0.5, 0.5, 0.1663], ["N", 0.6667, 0.8333, 0.1663], ["N", 0.5, 0.0, 0.1663], ["N", 0.6667, 0.3333, 0.1663], ["N", 0.8333, 0.6667, 0.1663], ["N", 0.8333, 0.1667, 0.1663], ["Ga", 0.0, 0.5, 0.2049], ["Ga", 0.1667, 0.8333, 0.2049], ["Ga", 0.0, 0.0, 0.2049], ["Ga", 0.1667, 0.3333, 0.2049], ["Ga", 0.3333, 0.6667, 0.2049], ["Ga", 0.3333, 0.1667, 0.2049], ["Ga", 0.5, 0.5, 0.2049], ["Ga", 0.6667, 0.8333, 0.2049], ["Ga", 0.5, 0.0, 0.2049], ["Ga", 0.6667, 0.3333, 0.2049], ["Ga", 0.8333, 0.6667, 0.2049], ["Ga", 0.8333, 0.1667, 0.2049], ["N", 0.1667, 0.6667, 0.2175], ["N", 0.3333, 1.0, 0.2175], ["N", 0.1667, 0.1667, 0.2175], ["N", 0.3333, 0.5, 0.2175], ["N", 0.5, 0.8333, 0.2175], ["N", 0.5, 0.3333, 0.2175], ["N", 0.6667, 0.6667, 0.2175], ["N", 0.8333, 1.0, 0.2175], ["N", 0.6667, 0.1667, 0.2175], ["N", 0.8333, 0.5, 0.2175], ["N", 0.0, 0.8333, 0.2175], ["N", 1.0, 0.3333, 0.2175], ["H", 0.3333, 1.0, 0.2376], ["H", 0.1667, 0.1667, 0.2376], ["H", 0.3333, 0.5, 0.2376], ["H", 0.5, 0.8333, 0.2376], ["H", 0.6667, 0.6667, 0.2376], ["H", 0.6667, 0.1667, 0.2376], ["H", 0.8333, 0.5, 0.2376], ["H", 0.0, 0.8333, 0.2376], ["H", 1.0, 0.3333, 0.2376], ["O", 0.8529, 0.8331, 0.6264], ["O", 0.8325, 0.8665, 0.7952], ["O", 0.5294, 0.716, 0.6298], ["P", 0.328, 0.4776, 0.6007], ["O", 0.9928, 0.5316, 0.9651], ["O", 0.1343, 0.1886, 0.745], ["O", 0.6039, 0.0433, 0.6471], ["P", 0.6661, 0.0083, 0.9504], ["O", 0.8149, 0.8836, 0.7466], ["P", 0.8332, 0.9279, 0.6079], ["O", 0.656, 0.4769, 0.7014], ["O", 0.1365, 0.1314, 0.9233], ["P", 0.5382, 0.6247, 0.8517], ["P", 0.1482, 0.0807, 0.8941], ["O", 0.8171, 0.5664, 0.7934], ["O", 0.6332, 0.8704, 0.7136], ["O", 0.8191, 0.0778, 0.7759], ["P", 0.8354, 0.5001, 0.9518], ["O", 0.7714, 0.7419, 0.7063], ["P", 0.3967, 0.0678, 0.7465], ["O", 0.3165, 0.9973, 0.6289], ["O", 0.9107, 0.6671, 0.7468], ["O", 0.4355, 0.2022, 0.6922], ["Hf", 0.743, 0.6867, 0.8164], ["O", 0.901, 0.7918, 0.8484], ["P", 0.6945, 0.7967, 0.7266], ["O", 0.5238, 0.5857, 0.9654], ["O", 0.613, 0.6961, 0.8811], ["O", 0.21, 0.8522, 0.5886], ["O", 0.6861, 0.7185, 0.9276], ["O", 0.0804, 0.79, 0.641], ["P", 0.7771, 0.9314, 0.7752], ["O", 0.4948, 0.1216, 0.8738], ["P", 0.3532, 0.0104, 0.8766], ["O", 0.8319, 0.1117, 0.6724], ["O", 0.6716, 0.001, 0.922], ["O", 0.8241, 0.6407, 0.6672], ["O", 0.7712, 0.2537, 0.7048], ["O", 0.6616, 0.5417, 0.6226], ["O", 0.182, 0.5531, 0.6544], ["O", 0.8407, 0.2654, 0.5899], ["O", 0.1527, 0.2771, 0.9627], ["O", 0.2706, 0.0079, 0.7226], ["O", 0.2415, 0.6042, 0.9678], ["O", 0.9804, 0.2128, 0.7107], ["O", 0.6772, 0.8691, 0.6652], ["P", 0.7158, 0.0144, 0.6523], ["P", 0.9421, 0.789, 0.876], ["O", 0.468, 0.467, 0.5891], ["O", 0.3048, 0.8111, 0.6567], ["O", 0.8243, 0.6853, 0.8943], ["P", 0.1537, 0.2554, 0.7196], ["O", 0.2985, 0.1102, 0.5872], ["Hf", 0.8717, 0.6549, 0.6263], ["O", 0.7328, 0.3608, 0.9659], ["O", 0.0235, 0.0125, 0.9649], ["O", 0.5245, 0.0799, 0.7308], ["O", 0.2256, 0.978, 0.6742], ["O", 0.0549, 0.7441, 0.8783], ["O", 0.5858, 0.6162, 0.6724], ["O", 0.7997, 0.1152, 0.965], ["P", 0.8856, 0.2371, 0.6929], ["P", 0.5234, 0.663, 0.7702], ["O", 0.3253, 0.4639, 0.6291], ["O", 0.6197, 0.7544, 0.8336], ["P", 0.194, 0.7862, 0.8609], ["O", 0.609, 0.8298, 0.7748], ["O", 0.3407, 0.9822, 0.7697], ["O", 0.8083, 0.0296, 0.6266], ["O", 0.7056, 0.8547, 0.5898], ["P", 0.6609, 0.6255, 0.9014], ["O", 0.2879, 0.1495, 0.9628], ["O", 0.4456, 0.2291, 0.7461], ["O", 0.3158, 0.8516, 0.8831], ["O", 0.2049, 0.3519, 0.5866], ["O", 0.6379, 0.3791, 0.5869], ["O", 0.1337, 0.2867, 0.6602], ["O", 0.0183, 0.3554, 0.6261], ["O", 0.1784, 0.1445, 0.6975], ["O", 0.6532, 0.8487, 0.9634], ["O", 0.3738, 0.6024, 0.7694], ["P", 0.2231, 0.8897, 0.6507], ["O", 0.2423, 0.9473, 0.8522], ["O", 0.17, 0.1796, 0.8737], ["O", 0.043, 0.5089, 0.5877], ["O", 0.9684, 0.3707, 0.6743], ["O", 0.2423, 0.397, 0.7097], ["P", 0.2699, 0.6763, 0.675], ["O", 0.4617, 0.2888, 0.625], ["P", 0.7136, 0.6136, 0.6873], ["P", 0.0893, 0.3861, 0.6546], ["O", 0.8224, 0.6209, 0.965], ["O", 0.5366, 0.0002, 0.964], ["O", 0.7322, 0.4075, 0.7528], ["O", 0.4696, 0.0198, 0.5897], ["O", 0.1506, 0.6489, 0.9235], ["O", 0.1752, 0.7929, 0.9648], ["O", 0.352, 0.6156, 0.588], ["P", 0.1516, 0.1434, 0.9537], ["O", 0.9639, 0.0198, 0.5911], ["O", 0.5813, 0.4775, 0.9068], ["O", 0.8456, 0.4976, 0.9235], ["O", 0.5956, 0.6039, 0.7876], ["O", 0.4193, 0.6928, 0.676], ["O", 0.6182, 0.545, 0.8443], ["P", 0.5585, 0.4066, 0.609], ["O", 0.893, 0.6804, 0.5884], ["O", 0.388, 0.5529, 0.8545], ["O", 0.0045, 0.9324, 0.8918], ["O", 0.1786, 0.6837, 0.8419], ["O", 0.2024, 0.6719, 0.6995], ["O", 0.8674, 0.46, 0.6229], ["Hf", 0.6062, 0.2854, 0.7212], ["P", 0.8232, 0.5516, 0.7642], ["P", 0.3259, 0.9967, 0.5978], ["O", 0.2629, 0.0369, 0.899], ["P", 0.1559, 0.6562, 0.9519], ["O", 0.5896, 0.6562, 0.7408], ["P", 0.2856, 0.0963, 0.698], ["P", 0.5603, 0.7027, 0.945], ["O", 0.4484, 0.7079, 0.9313], ["P", 0.5485, 0.7191, 0.6581], ["P", 0.9356, 0.3974, 0.6063]]}, "definitions": "The barrier for holes is the channel's valence edge less the insulator's, and that for electrons is the insulator's conduction edge less the channel's. By our own rule, the glass's valence edge passes over one filled level for every 20 anions, which in oxides usually puts it 0.2 to 0.7 eV under the highest, and with nitrogen can put it further. Its conduction edge passes over up to as many empty levels that are spread over fewer than ten atoms.", "run_times": ["r²SCAN and HSE06 on the channel's crystal (4 atoms): 11 s on 16 vCPUs (Intel Xeon).", "melt, quench and vibrations of the glass with PET-MAD, 6 runs (107 atoms): 2,508 to 2,619 s each on 4 vCPUs (AMD EPYC).", "r²SCAN relaxation of the glass in the DFT code, 6 runs (107 atoms): 429 to 899 s each on 16 vCPUs (AMD EPYC, Intel Xeon).", "levels of the glass in the DFT code, once with HSE06 and twice with dielectric-dependent PBE0, 6 runs (107 atoms): 278 to 500 s each on 16 vCPUs (AMD EPYC, Intel Xeon).", "melt and quench of the insulator on the channel with PET-MAD, 10 runs (291 atoms): 682 to 1,903 s each on 16 vCPUs (AMD EPYC, Intel Xeon).", "r²SCAN relaxation of the stack in the DFT code, 10 runs (381 atoms): 729 to 1,370 s each on 16 vCPUs (AMD EPYC, Intel Xeon)."]}